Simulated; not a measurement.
{"molecule": "GaMe(tBu)", "what": "The cross section and rate for the ionisation of (tert-butyl)(methyl)gallium by electrons, with its polarisability, in the gas", "formula": "C5H12Ga", "ligands": {"Me": "methyl", "tBu": "tert-butyl"}, "about": "Each species is calculated as one molecule in vacuum, in its lowest form found. Molecules are chosen to fill series, and some have never been made.", "series": ["The ions of MMe(tBu), in the gas", "The ions of GaMeX, in the gas", "The ions of GaMeₙ(tBu), in the gas", "The ions of GaMe₂₋ₙ(tBu)ₙ, in the gas"], "method": {"structure": "The lowest form found of the neutral, a doublet, from starts that the learned potential OrbMol-v2 proposed. It was relaxed in ωB97X-D3(BJ), in PySCF.", "cross_section": "The binary-encounter-Bethe (BEB) model of Kim and Rudd (Phys. Rev. A 50, 3954), a formula with no fitted constant, on the binding and kinetic energies of Hartree–Fock orbitals from PySCF 2.15.1. Those are in def2-TZVP. The level with the largest share (99%) of the orbital that ωB97X-D3(BJ)'s ion lacks is moved to ωB97M-V's vertical ionisation energy, as is any that lies above that, and the others keep Hartree–Fock's energies, which are often too deep. The rates depend strongly on those levels, so they're rougher than the peak. It's the total over all the ions that a collision gives, but leaves out excitation followed by autoionisation. Orbitals of like energies are listed together. Atoms beyond Ne have that basis uncontracted, and SBKJC core potentials, after Huo and Kim (Chem. Phys. Lett. 319, 576). Ionisation from those cores is left out.", "on_G₀W₀'s_levels": "The same sum, on ωB97X-D3(BJ)'s orbitals in that basis, with their binding energies from PySCF's G₀W₀ (density-fitted, by analytic continuation), and with no level moved. Each estimates a band of the photoelectron spectrum, without spin–orbit coupling, though beyond about 20 eV a real band often breaks up into satellites. Levels that DFT puts deeper than 40 eV only keep DFT's energies, and are marked so. A level's make-up is Löwdin's, in the free atoms' orbitals. Each spin has levels of its own, which only roughly stand for the ion's multiplets.", "dipole_and_polarisability": "ωB97M-V without its VV10 term, in PySCF, with all electrons in x2c-TZVPPall and diffuse functions. The polarisability is the electronic part alone, from the dipole in small static fields."}, "checks_against_measurements": ["On 13 measured peak cross sections of main-group molecules (etchants, CO2 and halides of Si, Ga, Ge and Sn), BEB on Hartree–Fock's levels is off by a mean of 1.54 Å² (20.6%), and it misses the limits that were set beforehand (20% in values, 50% in their differences, and 85% of those with the right sign). Its mean signed error is -9.8%, and its largest is 3.71 Å². Its differences between related molecules are 38% off, and 10 of the 11 that are clearly not zero have the right sign. On those 13, BEB on G₀W₀'s levels is off by 22.7%, and misses the limits too. On 7 more (alcohols, oxides of nitrogen and C2H2), which are too few to judge, the two are off by 12.5% and 20.6%, or 16.1% and 19.5% with a rough value for SiMe4.", "The rates, and the cross sections away from the peak, aren't checked.", "On 240 measured photoelectron bands up to 20 eV, of 50 small closed-shell molecules with no metal (matched in order), G₀W₀ is off by a mean of 0.24 eV (1.6%) and at most 1.0 eV, which passes the limit of 3% that was set beforehand. On 58 measured first bands of closed shells, many with heavy atoms, G₀W₀ is off by a mean of 0.15 eV (1.3%) and at most 0.5 eV, which passes the limit of 3% that was set beforehand. Radicals' aren't checked.", "On 16 measured polarisabilities (of hydrides, halides, three metallocenes and OsO4), ωB97M-V is off by a mean of 0.31 Å³ (3.6%), which passes the limit of 6% that was set beforehand, as do its trends. It had no case like this one, so this counts as unchecked."], "vertical_ionisation_energy_eV": {"ωB97M-V": 6.7, "PBE0-D3(BJ)": 6.66, "r²SCAN-D4": 6.71, "B2GP-PLYP-D3(BJ)": 6.64, "CCSD(T)": 6.68}, "Hartree–Fock_orbitals_[binding_eV,kinetic_eV,electrons]": [[7.3, 24.7, 1, "moved to the ionisation energy"], [9.0, 34.0, 1], [9.9, 34.7, 1], [12.6, 32.9, 5], [13.6, 25.8, 1], [13.9, 28.2, 2], [14.4, 26.7, 5], [14.7, 25.6, 3], [16.1, 25.8, 4], [17.0, 23.1, 2], [20.0, 35.8, 2], [24.7, 37.3, 2], [25.2, 34.7, 4], [29.1, 45.7, 2], [31.3, 348.2, 10], [122.5, 166.8, 6], [178.5, 88.6, 2], [305.1, 435.9, 10]], "BEB_cross_section_Å²": {"8 eV": 0.268, "10 eV": 0.745, "12 eV": 1.36, "15 eV": 2.77, "20 eV": 6.56, "30 eV": 11.9, "50 eV": 16.3, "70 eV": 17.2, "100 eV": 16.6, "200 eV": 13.2, "500 eV": 7.84, "1000 eV": 4.82}, "its_peak": {"eV": 72, "Å²": 17.2}, "BEB_rate_coefficient_for_Maxwellian_electrons_m³_per_s": {"kT = 2 eV": {"value": 9.3e-16, "with_the_methods'_highest_and_lowest_ionisation_energies": [9.2e-16, 9.6e-16]}, "kT = 3 eV": {"value": 5e-15, "with_the_methods'_highest_and_lowest_ionisation_energies": [5e-15, 5.1e-15]}, "kT = 5 eV": {"value": 2.6e-14, "with_the_methods'_highest_and_lowest_ionisation_energies": [2.6e-14, 2.6e-14]}, "kT = 10 eV": {"value": 1.2e-13, "with_the_methods'_highest_and_lowest_ionisation_energies": [1.2e-13, 1.2e-13]}}, "on_G₀W₀'s_levels": {"G₀W₀_levels_[binding_eV,kinetic_eV,electrons,make-up]": [[6.9, 27.4, 1, "47% Ga 4p, 22% C 2p"], [8.7, 36.0, 1, "62% C 2p"], [9.2, 36.8, 1, "64% C 2p"], [11.8, 35.1, 4, "75% C 2p, 22% H 1s"], [12.1, 28.0, 1, "51% C 2p, 32% Ga 4s"], [12.7, 27.4, 1, "48% C 2p, 33% Ga 4s"], [13.1, 29.0, 2, "56% C 2p, 42% H 1s"], [13.6, 27.5, 5, "60% C 2p, 37% H 1s"], [13.9, 26.4, 3, "59% C 2p, 37% H 1s"], [15.0, 26.6, 4, "68% C 2p, 28% H 1s"], [15.7, 23.8, 2, "67% C 2p, 22% H 1s"], [17.9, 37.9, 2, "40% C 2p, 29% C 2s"], [21.7, 49.2, 2, "48% C 2s, 37% H 1s"], [22.2, 36.7, 4, "48% C 2s, 33% H 1s"], [25.3, 71.2, 2, "57% C 2s"], [25.3, 340.6, 8, "95% Ga 3d"], [25.6, 346.8, 2, "98% Ga 3d"], [104.6, 165.7, 6, "100% Ga 3p", "DFT's"], [155.4, 87.9, 2, "99% Ga 3s", "DFT's"], [279.3, 435.5, 10, "99% C 1s", "DFT's"]], "BEB_cross_section_Å²": {"8 eV": 0.203, "10 eV": 0.725, "12 eV": 1.38, "15 eV": 3.34, "20 eV": 7.7, "30 eV": 13.7, "50 eV": 18.2, "70 eV": 19.0, "100 eV": 18.3, "200 eV": 14.5, "500 eV": 8.62, "1000 eV": 5.31}, "its_peak": {"eV": 70, "Å²": 19.0}, "BEB_rate_coefficient_for_Maxwellian_electrons_m³_per_s": {"kT = 2 eV": 9.4e-16, "kT = 3 eV": 5.5e-15, "kT = 5 eV": 3e-14, "kT = 10 eV": 1.4e-13}, "agreement": "Its first level, at 6.87 eV, is 3% above ωB97M-V's vertical ionisation energy. Its peak is 11% above that on Hartree–Fock's levels, and its rate at kT = 3 eV is 9% above theirs."}, "in_ωB97M-V": {"dipole_moment_D": 0.46, "mean_polarisability_Å³": 15.8}, "atoms_in_ωB97X-D3(BJ)_Å": "Ga 0.000 0.000 0.000; C 1.318 -1.463 0.338; H 1.327 -2.228 -0.452; H 2.334 -1.048 0.447; H 1.054 -1.959 1.289; C -0.848 2.723 0.877; C 0.314 1.738 1.003; C 1.595 2.346 0.415; C 0.540 1.358 2.472; H -1.784 2.304 1.283; H -0.634 3.657 1.433; H -1.038 2.997 -0.173; H 1.874 3.268 0.961; H 2.452 1.655 0.486; H 1.471 2.622 -0.646; H -0.357 0.900 2.923; H 1.376 0.649 2.592; H 0.783 2.256 3.074", "run_times": ["ωB97X-D3(BJ) relaxations of a neutral species, with its vibrations, and its single points in four functionals and with spin–orbit coupling, and its ions at that structure, its Hartree–Fock orbitals and its dipole in small fields, in PySCF (18 atoms): 738 s on 8 vCPUs (AMD EPYC).", "ωB97X-D3(BJ) single points of a neutral and its cation, with the neutral's Hartree–Fock orbitals and G0W0 levels, in PySCF (18 atoms): 208 s on 4 vCPUs (AMD EPYC)."]}